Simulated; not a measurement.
{"material": "amorphous Ge₁₈P₇Te₇₅", "nominal_atomic_percent": {"Ge": 18.0, "P": 7.0, "Te": 75.0}, "how_its_cells_were_made": "A learned potential (a NEP) cooled 6 melts of about 100 atoms (starting temperature 1200 K) at 0.7 K/ps, under 0.3 GPa, and another, PET-MAD, annealed them. VASP, in r²SCAN+rVV10 without spin, then relaxed each glass's atoms and volume at 0 K. The melts were cooled under a load, which was chosen to bring six trial glasses near their measured densities. So fast a quench leaves more disorder than a real glass has, and the composition may really crystallise or unmix.", "cell": "Number 3 of 6. One cell's values scatter about the glass's.", "atoms_in_the_cell": {"Ge": 18, "P": 6, "Te": 74}, "structure": {"method": "A learned potential's quench, last relaxed in r²SCAN+rVV10 by our DFT code.", "cubic_cell_side_angstrom": 14.94, "positions_angstrom": {"Ge": [[1.25, 4.85, 9.22], [7.5, 1.11, 7.76], [10.26, 8.75, 6.91], [4.29, 6.06, 6.42], [0.38, 11.53, 13.1], [3.48, 5.0, 12.53], [9.97, 0.02, 13.49], [11.05, 9.92, 4.8], [5.39, 1.74, 6.34], [3.84, 9.9, 5.34], [7.63, 4.69, 5.25], [10.66, 14.03, 4.14], [5.34, 3.46, 12.89], [8.78, 11.51, 13.2], [13.45, 10.51, 4.4], [9.84, 1.82, 2.09], [2.73, 8.83, 13.19], [0.22, 4.84, 14.52]], "P": [[5.37, 11.74, 7.61], [7.31, 11.0, 8.61], [6.5, 12.76, 5.99], [0.96, 8.01, 11.88], [8.4, 11.89, 6.87], [0.1, 9.95, 11.29]], "Te": [[9.26, 14.01, 7.85], [4.15, 13.3, 2.31], [9.67, 4.77, 8.44], [4.79, 6.12, 3.85], [9.28, 2.69, 6.39], [10.18, 4.29, 2.85], [14.64, 14.34, 5.1], [5.93, 12.27, 14.09], [1.45, 3.36, 12.7], [12.06, 13.8, 10.62], [10.62, 6.23, 6.13], [12.26, 0.99, 12.49], [10.1, 7.93, 11.93], [9.86, 12.96, 0.3], [11.26, 3.04, 10.17], [5.01, 2.47, 0.32], [12.94, 3.8, 3.14], [6.84, 6.52, 10.78], [1.25, 13.81, 12.12], [14.13, 12.55, 2.96], [0.67, 0.81, 0.94], [10.52, 7.04, 14.45], [1.18, 2.64, 2.93], [11.46, 10.6, 12.48], [7.66, 8.67, 7.57], [8.09, 7.79, 3.09], [0.83, 7.76, 6.69], [7.82, 2.21, 10.2], [14.55, 8.76, 2.87], [12.67, 5.17, 11.46], [7.62, 4.74, 12.79], [12.03, 9.68, 0.16], [14.14, 6.63, 4.66], [0.53, 2.37, 9.68], [1.87, 10.52, 0.02], [10.86, 7.86, 3.2], [5.33, 9.95, 0.59], [3.77, 14.6, 4.93], [6.05, 3.01, 3.75], [8.8, 2.03, 14.64], [12.07, 9.17, 8.74], [6.97, 13.61, 1.36], [8.43, 0.56, 4.03], [12.09, 14.12, 6.34], [12.94, 3.71, 0.17], [14.71, 13.72, 9.77], [4.31, 8.45, 7.52], [14.34, 7.26, 13.72], [5.11, 1.81, 10.91], [10.37, 11.16, 9.58], [2.13, 11.83, 5.8], [1.9, 4.98, 6.61], [5.95, 11.03, 4.25], [3.06, 14.69, 0.05], [14.67, 10.54, 6.76], [9.54, 11.7, 3.63], [0.17, 1.92, 6.89], [7.43, 9.0, 12.04], [13.99, 6.36, 9.34], [7.72, 8.46, 0.35], [1.91, 4.97, 1.56], [6.72, 4.49, 1.33], [13.17, 3.8, 6.27], [5.19, 13.6, 9.3], [11.95, 0.25, 2.16], [3.92, 6.85, 14.34], [4.23, 10.17, 11.49], [3.15, 8.34, 3.36], [3.49, 5.9, 10.11], [8.63, 13.7, 11.62], [2.0, 10.5, 9.8], [13.17, 12.3, 14.38], [3.5, 0.4, 7.85], [5.98, 4.43, 7.51]]}}, "density": {"method": "The volume that VASP's r²SCAN+rVV10 gave after the learned potential's quench.", "known_error": "It was about 4% under the measured density in 32 chalcogenide glasses and films.", "g_per_cm3": 5.45}, "thermal_conductivity": {"method": "Calculated by the harmonic theory of Allen and Feldman, in r²SCAN+rVV10 without spin, by our plane-wave PAW DFT code. That relaxed the cell's atoms again at its volume, to 0.003 eV/Å, and found its force constants by perturbation theory, at 300 eV and Γ. They were interpolated to 4×4×4 wavevectors, with the long-ranged forces of the Born charges. A mode's diffusivity sums its couplings to the others by the heat flux, and we gave that sum's delta function a Gaussian's standard deviation of 0.28 meV, which is four spacings of the lower half of the modes. The modes have Bose–Einstein statistics, and the structure is frozen at every temperature. Anharmonicity, the long free paths of sound waves, any electrons' heat and a film's interfaces are left out.", "known_error": "It usually reads low, and it failed its check on changes. For about 35 chalcogenide glasses and films at room temperature, it gave a median of about 0.75 of the measured value, and 0.6 to 1.15 for eight in ten. Most bulk selenides read about 0.7, as did Ge₂Sb₂Te₅, the best-measured film, while one laboratory's films and two Te-rich glasses mostly read high. It followed the changes among bulk Ge–Ga–Se glasses, but among like tellurides it did worse than assuming none. Other temperatures are unchecked, and many such glasses soften or crystallise below 600 K.", "at_300_k_w_per_m_k": 0.13, "along_x_y_and_z_at_300_k_w_per_m_k": [0.137, 0.138, 0.116], "by_temperature_w_per_m_k": {"100 K": 0.124, "150 K": 0.128, "200 K": 0.129, "250 K": 0.13, "300 K": 0.13, "400 K": 0.131, "500 K": 0.131, "600 K": 0.131}}, "dielectric_response": {"method": "Perturbation theory in r²SCAN+rVV10 by our DFT code, on one shifted k-point, with the ions' part from the harmonic modes at Γ. One soft mode can dominate that part in a cell.", "known_error": "These weren't checked against measurements, and defect levels in a quenched cell's gap can inflate them. In 99 chalcogenide cells the electronic constant was a median 6% above that of a method in VASP, and the static one 9%. In this cell, the program warned that the k-points may be too few for this response.", "electronic_dielectric_constant": 19.5, "static_dielectric_constant": 41.1, "mean_born_charges_e": {"Ge": 2.02, "P": 0.05, "Te": -0.5}}, "run_times": ["r²SCAN+rVV10 relaxation, perturbation theory with a field and Allen–Feldman sums in our DFT code (98 atoms): 1,291 s on 16 vCPUs (AMD EPYC)."]}